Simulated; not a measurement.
{"material": "amorphous SiO₂/largely crystalline HfO₂ with an oxide layer of 50% Ge and 50% Tl", "family": "dipole layers between amorphous silica and largely crystalline hafnia", "design": {"dopant": "Tl", "codopant": "Ge", "share": 50}, "added_cations_1e14_per_cm2": {"Ge": 3.63, "Tl": 3.63}, "method": "Learned potentials made this structure. NEP89 quenched the two films, and PET-MAD relaxed them, and then, with every mass set to 25 u, melted the middle of the stack at 5000 K, held it at 3200 K for 4.5 ps, cooled it to 1400 K in 9 ps and then to 100 K, and relaxed it. r²SCAN at 500 eV (PAW, Γ point, dipole correction) then relaxed it for up to 12 steps, towards 0.12 eV/Å. Atoms tagged 0 stayed where the potentials put them, and those tagged 2 moved as one body. The undoped stacks' and crystalline oxides' values were calculated beforehand in the DFT code, with the same PAW files. A threshold shift is the vacuum step of a blank, which is the same stack with a layer of HfO₂, less this stack's.", "check_against_measurements": "This method missed its check: for six elements, differences between mean shifts were 0.32 V off, where 0.25 was allowed and predicting no change gives 0.44. That supports a large change's direction, and not its size. The other quantities are unchecked. No measured shift was compared for Ge. No measured shift was compared for Tl.", "limits": "There is no silicon channel, gate metal or fixed charge, and the layer was put at the interface by hand. The potentials have no explicit long-range electrostatics. PET-MAD's energies favour large dipoles more than r²SCAN's do, so it probably exaggerates differences between layers. The slab's free faces can set its gap. The melt's height is fixed by an assumed volume for each oxide, which the added thickness mostly repeats.", "note": "This is one small glass. Its step scatters from glass to glass by 0.6 to 1.2 V, depending on the layer, so only the mean of many is a prediction. A state's shares are as the DFT code divides it among the atoms, and another division would give other shares.", "zero_of_the_shifts": "The blank only adds HfO₂ to HfO₂, which should shift nothing, yet its vacuum step lies 0.26 ± 0.05 V from that of the stack with no layer, for an unknown cause. So the zero of these shifts is unsure by about that much, and those from the blank were mostly more negative than the measured ones.", "threshold_shift_of_all_cells_V": {"mean": -0.809, "standard_error": 0.084, "cells": 128, "mean_from_the_stack_with_no_layer": -0.544}, "r2SCAN": {"vacuum_step_hafnia_less_silica_eV": -1.047, "slab_gap_eV": 3.249, "highest_filled_state_shares": {"Si": 0.0, "O": 0.64, "Hf": 0.03, "Ge": 0.02, "Tl": 0.32}, "lowest_empty_state_shares": {"Si": 0.01, "O": 0.35, "Hf": 0.12, "Ge": 0.01, "Tl": 0.51}, "threshold_shift_V": -1.035, "largest_force_left_eV_per_angstrom": 0.098, "dopants": {"Ge": {"effective_coordination_number": 3.98, "oxygen_bond_angstrom": 1.746, "share_of_its_oxygens_on_Si": 0.6, "share_of_its_oxygens_on_Hf": 0.2}, "Tl": {"effective_coordination_number": 4.35, "oxygen_bond_angstrom": 2.69, "share_of_its_oxygens_on_Si": 0.39, "share_of_its_oxygens_on_Hf": 0.56}}, "Si_O_Si_bridges": 43, "oxygens_on_one_Si": 10, "O_O_bonds": 0}, "structure_from_the_learned_potentials": {"cell_angstrom": [10.5, 10.5, 29.0], "elements": "Si Si Si O O Si O Si O O O O O Si O Si O Si O O O Si O O Si O O O O O Si Si Si O Si Si O Si O O O O Si O Si O O O O O Si Si O O O Si Si O O O Si O O Si O O O O O O O O Hf O O O Hf O O O O O O O O O O O Hf Hf O O O O Hf O Hf Hf Hf Hf Hf O O O O Hf O Hf O Hf Hf O O O O Hf O O Hf O Hf Hf Hf O O Hf Hf O Hf Hf O O O O Hf O O O O O O O O O O O Ge O Tl O O O O Ge Tl Ge Tl O O Tl O Ge", "tags": "100000100111101010100010000011111100110000011010001111111110111101101000122212212212222111111221112121211212122211211122211221112212212111221221111111111111111111", "positions_angstrom": [[3.873, 6.599, 12.005], [4.351, 6.326, 8.83], [2.448, 8.462, 7.981], [2.838, 4.144, 6.141], [7.627, 9.33, 5.283], [5.653, 1.527, 7.73], [5.097, 0.86, 9.101], [7.677, 0.293, 5.977], [6.146, 0.677, 6.411], [0.302, 3.66, 13.009], [8.822, 7.563, 12.178], [3.973, 6.653, 10.385], [2.383, 7.124, 12.463], [7.079, 5.138, 6.083], [10.278, 9.894, 11.519], [1.261, 4.443, 6.391], [2.476, 4.098, 10.346], [0.442, 7.311, 6.332], [4.305, 1.2, 13.957], [1.574, 8.473, 6.597], [0.241, 3.421, 5.589], [9.214, 2.897, 5.906], [8.922, 4.815, 11.75], [8.537, 1.519, 5.247], [8.112, 7.9, 5.913], [5.745, 7.101, 8.671], [7.882, 7.853, 7.534], [10.353, 6.924, 7.782], [0.081, 3.213, 10.306], [0.874, 0.079, 9.179], [0.084, 7.566, 9.227], [10.012, 10.224, 9.955], [8.986, 6.318, 11.121], [10.422, 6.466, 10.398], [7.291, 6.694, 8.523], [4.309, 4.074, 6.819], [5.922, 9.614, 14.147], [9.565, 8.977, 12.658], [3.362, 9.729, 8.329], [4.557, 2.524, 7.132], [8.149, 4.062, 5.522], [8.451, 0.153, 7.395], [8.473, 1.536, 8.264], [9.516, 8.78, 9.412], [4.625, 1.104, 10.637], [7.405, 5.312, 7.675], [1.56, 8.159, 9.313], [3.285, 7.091, 7.895], [7.002, 2.208, 8.333], [9.685, 7.836, 5.479], [5.602, 0.462, 13.325], [9.829, 3.41, 11.76], [7.854, 6.481, 10.001], [4.139, 5.014, 12.258], [8.992, 2.112, 12.258], [1.521, 3.093, 13.91], [2.422, 0.502, 9.132], [8.993, 0.958, 9.695], [1.503, 4.125, 15.131], [4.376, 4.826, 8.254], [3.473, 3.706, 11.583], [4.91, 7.391, 12.954], [4.608, 2.678, 11.032], [1.395, 3.443, 9.303], [0.984, 4.418, 8.01], [2.164, 2.092, 8.692], [3.088, 0.553, 10.607], [9.368, 2.627, 7.504], [2.721, 3.049, 12.832], [7.318, 6.586, 5.349], [1.026, 5.926, 5.753], [5.529, 4.662, 5.894], [1.141, 9.872, 19.53], [3.853, 6.311, 21.931], [6.34, 1.064, 23.69], [3.853, 9.81, 21.932], [6.651, 2.757, 19.596], [6.382, 6.311, 21.733], [1.135, 6.307, 21.754], [5.32, 4.483, 20.108], [6.339, 4.562, 23.687], [3.541, 1.057, 23.751], [5.238, 1.053, 20.088], [8.78, 8.059, 23.753], [1.095, 4.557, 23.71], [6.34, 8.067, 23.683], [9.109, 2.804, 21.939], [7.701, 8.15, 19.454], [6.52, 9.72, 19.677], [4.279, 8.03, 17.965], [0.4, 8.015, 20.015], [7.805, 4.512, 19.958], [5.346, 6.228, 18.166], [6.382, 9.818, 21.729], [2.392, 6.308, 23.334], [5.154, 8.05, 20.033], [1.256, 6.204, 19.593], [1.935, 5.565, 16.381], [10.227, 1.056, 22.233], [9.411, 1.271, 18.15], [7.633, 9.809, 23.318], [0.387, 5.636, 17.768], [1.136, 9.809, 21.753], [5.276, 2.765, 18.147], [3.752, 4.861, 16.529], [2.391, 2.806, 23.333], [10.471, 4.596, 20.106], [10.224, 4.556, 22.236], [8.065, 6.014, 17.899], [7.633, 6.308, 23.32], [2.392, 9.808, 23.334], [9.109, 9.807, 21.937], [0.006, 10.149, 17.908], [2.405, 1.028, 19.846], [6.384, 2.807, 21.731], [1.421, 2.823, 19.633], [10.374, 1.145, 20.028], [7.748, 0.82, 19.27], [7.632, 2.805, 23.319], [3.54, 8.058, 23.75], [4.971, 4.56, 22.214], [4.061, 4.454, 18.49], [6.765, 6.32, 19.563], [1.137, 2.802, 21.751], [3.855, 2.809, 21.935], [9.183, 4.504, 18.458], [3.847, 0.964, 18.398], [2.53, 4.602, 19.882], [4.97, 8.062, 22.212], [4.972, 1.06, 22.213], [2.826, 2.798, 18.186], [1.096, 8.059, 23.711], [8.779, 4.555, 23.751], [1.814, 7.124, 15.275], [10.225, 8.058, 22.236], [0.086, 2.875, 18.083], [8.024, 2.923, 17.966], [2.861, 9.398, 18.613], [1.096, 1.06, 23.71], [8.782, 1.055, 23.752], [8.969, 1.569, 15.384], [9.11, 6.308, 21.941], [3.539, 4.56, 23.748], [5.381, 9.834, 18.036], [6.897, 6.962, 14.922], [3.325, 0.623, 16.482], [8.544, 1.232, 13.756], [2.757, 9.529, 14.019], [9.075, 5.921, 14.584], [5.465, 0.254, 11.716], [1.48, 1.555, 14.465], [6.793, 1.526, 13.627], [8.572, 9.982, 13.414], [2.905, 0.585, 14.823], [8.604, 8.214, 16.997], [1.857, 8.069, 13.84], [5.999, 4.68, 15.53], [4.517, 7.978, 15.97], [0.16, 8.423, 13.698], [6.498, 1.244, 16.243], [2.71, 6.642, 18.23], [5.536, 7.947, 14.533]]}, "structure_after_r2SCAN": {"cell_angstrom": [10.5, 10.5, 29.0], "elements": "Si Si Si O O Si O Si O O O O O Si O Si O Si O O O Si O O Si O O O O O Si Si Si O Si Si O Si O O O O Si O Si O O O O O Si Si O O O Si Si O O O Si O O Si O O O O O O O O Hf O O O Hf O O O O O O O O O O O Hf Hf O O O O Hf O Hf Hf Hf Hf Hf O O O O Hf O Hf O Hf Hf O O O O Hf O O Hf O Hf Hf Hf O O Hf Hf O Hf Hf O O O O Hf O O O O O O O O O O O Ge O Tl O O O O Ge Tl Ge Tl O O Tl O Ge", "tags": "100000100111101010100010000011111100110000011010001111111110111101101000122212212212222111111221112121211212122211211122211221112212212111221221111111111111111111", "positions_angstrom": [[3.901, 6.51, 11.975], [4.351, 6.326, 8.83], [2.448, 8.462, 7.981], [2.838, 4.144, 6.141], [7.627, 9.33, 5.283], [5.653, 1.527, 7.73], [5.118, 0.802, 9.062], [7.677, 0.293, 5.977], [6.146, 0.677, 6.411], [0.335, 3.549, 12.986], [8.916, 7.517, 12.132], [3.967, 6.592, 10.369], [2.416, 7.007, 12.442], [7.079, 5.138, 6.083], [10.369, 9.862, 11.48], [1.261, 4.443, 6.391], [2.532, 4.086, 10.287], [0.442, 7.311, 6.332], [4.403, 1.162, 13.836], [1.574, 8.473, 6.597], [0.241, 3.421, 5.589], [9.214, 2.897, 5.906], [8.985, 4.762, 11.709], [8.537, 1.519, 5.247], [8.112, 7.9, 5.913], [5.745, 7.101, 8.671], [7.882, 7.853, 7.534], [10.353, 6.924, 7.782], [0.138, 3.174, 10.267], [0.886, 0.08, 9.136], [0.099, 7.559, 9.224], [10.039, 10.214, 9.934], [9.031, 6.265, 11.087], [10.458, 6.42, 10.353], [7.291, 6.694, 8.523], [4.309, 4.074, 6.819], [5.983, 9.54, 14.052], [9.651, 8.926, 12.606], [3.362, 9.729, 8.329], [4.557, 2.524, 7.132], [8.149, 4.062, 5.522], [8.451, 0.153, 7.395], [8.473, 1.536, 8.264], [9.529, 8.771, 9.403], [4.664, 1.061, 10.599], [7.405, 5.312, 7.675], [1.572, 8.159, 9.316], [3.285, 7.091, 7.895], [7.002, 2.208, 8.333], [9.685, 7.836, 5.479], [5.698, 0.398, 13.239], [9.88, 3.355, 11.712], [7.88, 6.456, 9.987], [4.169, 4.927, 12.24], [9.034, 2.049, 12.145], [1.602, 2.959, 13.811], [2.436, 0.501, 9.112], [9.01, 0.944, 9.679], [1.71, 4.03, 14.986], [4.376, 4.826, 8.254], [3.523, 3.64, 11.506], [4.984, 7.334, 12.821], [4.68, 2.645, 10.945], [1.435, 3.431, 9.272], [0.984, 4.418, 8.01], [2.189, 2.083, 8.651], [3.111, 0.553, 10.585], [9.368, 2.627, 7.504], [2.73, 2.887, 12.663], [7.318, 6.586, 5.349], [1.026, 5.926, 5.753], [5.529, 4.662, 5.894], [1.444, 9.627, 19.296], [4.231, 6.058, 21.692], [6.718, 0.812, 23.451], [4.231, 9.558, 21.693], [7.003, 2.526, 19.355], [6.76, 6.058, 21.494], [1.513, 6.054, 21.515], [5.681, 4.249, 19.862], [6.717, 4.309, 23.448], [3.919, 0.804, 23.512], [5.591, 0.813, 19.847], [9.158, 7.806, 23.514], [1.473, 4.305, 23.471], [6.718, 7.814, 23.444], [9.487, 2.551, 21.699], [8.048, 7.916, 19.194], [6.87, 9.482, 19.44], [4.594, 7.792, 17.78], [0.723, 7.771, 19.789], [8.167, 4.279, 19.734], [5.686, 5.993, 17.922], [6.76, 9.565, 21.49], [2.77, 6.055, 23.094], [5.519, 7.805, 19.8], [1.586, 5.96, 19.385], [2.245, 5.456, 16.203], [10.605, 0.803, 21.994], [9.75, 1.042, 17.882], [8.011, 9.556, 23.079], [0.72, 5.414, 17.57], [1.514, 9.556, 21.513], [5.641, 2.553, 17.898], [4.033, 4.653, 16.308], [2.769, 2.554, 23.094], [10.822, 4.342, 19.875], [10.602, 4.303, 21.997], [8.402, 5.766, 17.653], [8.011, 6.056, 23.081], [2.77, 9.555, 23.095], [9.487, 9.554, 21.697], [0.323, 9.9, 17.656], [2.721, 0.77, 19.635], [6.762, 2.554, 21.491], [1.759, 2.579, 19.401], [10.708, 0.904, 19.78], [8.09, 0.564, 19.009], [8.01, 2.552, 23.08], [3.918, 7.805, 23.51], [5.349, 4.308, 21.975], [4.399, 4.214, 18.254], [7.116, 6.075, 19.31], [1.515, 2.549, 21.512], [4.233, 2.556, 21.695], [9.525, 4.264, 18.226], [4.154, 0.693, 18.213], [2.873, 4.364, 19.637], [5.348, 7.809, 21.973], [5.35, 0.808, 21.974], [3.196, 2.535, 18.002], [1.474, 7.807, 23.471], [9.157, 4.302, 23.512], [1.904, 7.072, 15.219], [10.603, 7.806, 21.996], [0.437, 2.635, 17.845], [8.366, 2.685, 17.751], [3.183, 9.148, 18.431], [1.474, 0.807, 23.471], [9.16, 0.802, 23.513], [9.194, 1.455, 15.234], [9.488, 6.055, 21.702], [3.917, 4.307, 23.509], [5.703, 9.579, 17.808], [7.089, 6.867, 14.676], [3.523, 0.388, 16.333], [8.643, 1.155, 13.637], [2.89, 9.446, 13.85], [9.329, 5.831, 14.488], [5.541, 0.195, 11.63], [1.596, 1.436, 14.4], [6.893, 1.459, 13.538], [8.607, 9.908, 13.311], [3.04, 0.474, 14.697], [8.987, 8.028, 16.816], [1.939, 8.016, 13.787], [6.251, 4.512, 15.261], [4.662, 7.74, 15.776], [0.249, 8.411, 13.661], [6.771, 0.972, 16.142], [3.042, 6.419, 18.048], [5.706, 7.831, 14.365]]}, "run_times": ["melt and quench of 2 cells with the learned potential PET-MAD, 64 runs (162 atoms): 2,270 to 5,699 s each on 4 vCPUs (AMD EPYC, Intel Xeon).", "r²SCAN relaxation, 128 runs (162 atoms): 89 to 699 s each on 16 vCPUs (AMD EPYC, Intel Xeon).", "HSE06 single point, 4 runs (162 atoms): 408 to 1,136 s each on 16 vCPUs (AMD EPYC, Intel Xeon)."]}